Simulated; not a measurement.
{"title": "A matched pair for the selective deposition of Ru: Ru(tmm)(CO)₃, with EtOH as the inhibitor, on Ru(0001) and on AlN", "precursor": "Ru(tmm)(CO)₃ [tricarbonyl(trimethylenemethane)ruthenium]", "inhibitor": "EtOH [ethanol]", "co-reactant": "H₂ [hydrogen]", "series": ["Selective deposition: Ru(tmm)(CO)₃ [tricarbonyl(trimethylenemethane)ruthenium], after each inhibitor, on two surfaces. The first is bare Ru(0001), and the second is AlN(0001), with NH₂ on three in four of the top Al atoms and NH₃ on the rest", "Selective deposition: Ru(tmm)(CO)₃ [tricarbonyl(trimethylenemethane)ruthenium], after EtOH [ethanol], on two surfaces. The first is bare Ru(0001), and the second is each member in turn"], "method": "Plane-wave PAW DFT, on periodic slabs. Learned potentials quenched any glass and proposed the poses and paths, and r²SCAN+rVV10 refined the lowest, so it gives the structures, bond lengths and charges. The other functionals' energies are single points on those structures, with hybrids only where the slab has a gap. A lower pose or path may exist, and only a few sorts of first reaction were searched. On a layer those were up to three sorts at what is left of the surface, and one attack on the inhibitor.", "known_errors": "Such calculations failed our test of whether they predict a measured selectivity. A kinetic rule, which we fixed beforehand, turned their energies into a call of growth on one surface, on the other, or with no selectivity. It was right for 22 of 50 published cases (44%), where always saying “no selectivity” is right for 25. Of the 25 selective cases it got 6 and had 3 backwards, and it called 9 of the other 25 selective. Where all the functionals agreed it was right for 19 of 38. On 24 further cases it got 11, as does that same guess. This tests the slabs, the energies and that rule together, and says nothing of any one energy's accuracy. The simpler comparisons of rates that are given here weren't tested themselves, and neither they nor the methods' agreement should be read as a forecast of whether or where a film grows. Each surface is one small, ideal patch, which is taken to stay as it is. A rate is that of the most reactive site that was found, however scarce, so a face with few such sites can seem as reactive as one with many. Steps, grain boundaries, dirt, later reactions, the precursor's decomposition in the gas and the growth of nuclei are left out, so a ratio of first steps' rates isn't a film's selectivity. This method's transition states missed our check against measurements: r²SCAN+rVV10 put 18 of 19, mostly of small molecules on silicon and metals, lower against the gas than experiments do, and was off by 0.38 eV on average (76% of their mean size, or 3.7 decades in a rate at 250 °C), and rev-vdW-DF2 by 0.30 eV (59%). A second check judged r²SCAN+rVV10's mean errors by pass marks that we fixed beforehand. Its measurements are mostly of small molecules, and its desorptions mostly of weakly bound ones, near 200 K. The 55 free-energy barriers to desorption from metals were 22% off, mostly too high, which passes, but is no better than guessing one value for all (rev-vdW-DF2 was 30% off, mostly too low, and misses). Without Au and Ag r²SCAN+rVV10's error is 32%, which would miss. The 31 on bare oxides and graphite were 18% off, which passes (rev-vdW-DF2 was 29% off, and misses). The 20 prefactors of desorption were 1.5 decades off, mostly too high, which only just passes, but is no better than guessing one value for all. The 16 free-energy barriers to a first reaction on metals were 26% off, mostly too low, which misses (rev-vdW-DF2 was 26% off, mostly too low, and misses). The 14 free-energy barriers to a layer's decomposition on metals were 51% off, mostly too high, which misses, and is no better than guessing one value for all (rev-vdW-DF2 was 50% off, and misses). The worst was four times too high, in a perfect layer that left its fragments no free site, and 3 more layers gave no value. The 10 chances that a precursor reacts at a collision were 4.2 decades off, too high in 8, which misses, and is no better than guessing one value for all (rev-vdW-DF2 was 4.0 decades off, too high in 8, and misses). About half of those references are our estimates from the dose that saturates a face, whereas the calculation is for its best site. The 12 chances that H₂ or CH₄ reacts at a collision with a metal were 1.6 decades off, too high in 12, which passes (rev-vdW-DF2 was 1.0 decades off, too high in 10, and passes). The 43 full layers' densities were 27% off, which misses. On metals the outcome was right for 42 of 43 molecules that react on heating, and 18 of 27 that leave whole, which misses. Another 5 of its slowest cases hadn't ended. No rate was checked for a precursor of Mo, Ru or Hf, on a native oxide, or for any precursor on a layer.", "definitions": "Energies are electronic ones, in eV, with no zero-point term. A binding energy, a top and a reaction energy count from the surface and the molecule apart, and are negative where they lie lower. A reaction's top is its highest saddle, or what stands in for one, and its products may lie higher still. Its barrier is that top above the whole molecule's bound state, as it's given. No barrier was searched between that state and the gas or a path's start, so the desorption barrier is taken as the binding's size. A reaction's values are those of the site where its path was followed, and its product may lie lower at another. A table of the fastest reaction's rates takes each method's own fastest at each temperature. But on a layer each reaction's way in from the gas was followed too, and gives the top where it's the harder step. A layer's loss counts from the intact layer, with any co-reactant apart. It's that of one of the better-held molecules, so a weaker one may go sooner, and the last ones later. A method that has no value for it is given r²SCAN+rVV10's in the fates. Those and the uptakes are a freshly dosed layer's, before any co-reactant. A star marks what is bound to the surface, and ·H a molecule or ligand that has taken up a hydrogen.", "rates": {"about": "Rates are by transition-state theory, from each named method's energies on r²SCAN+rVV10's structures, with a value for each temperature. The spread is the range of the methods' logarithms. rev-vdW-DF2 and optB88-vdW are close kin, so their agreement shows little. Gases are ideal, with their translation, rigid rotation, symmetry number and spin. Calculated vibrations are r²SCAN+rVV10's harmonic ones, of the whole molecule and of the surface's light atoms that it engages. A small imaginary one counts as real, and any under 50 cm⁻¹ is raised to that. Estimated vibrations come from a rule of ours, which turns a gas's rigid motions into soft vibrations and is fitted to calculated ones, so their prefactors are only typical ones. On 919 calculated states, most of them outside that fit, it misses the free energy's thermal part by 12% on average (about 13-fold in a rate at 280 °C), and by far more with bulky ligands, so it's shifted to match a like calculated state where there is one. For a bulky precursor that is bonded or reacting on an insulator's layer, that shift instead comes from fits of ours to how tightly its structure is held, made on about 4,000 calculated states. With each face left out in turn, they miss those states' thermal part by 5% on average (about threefold in a rate at 250 °C). They're less sure in the most crowded states, and at a top that is no saddle. On a conductor's layer the same fits are used, and are less sure, since they were made on insulators. They're corrected there by half of their mean miss on the clean face, for that precursor or else for others. Every site is taken to cover 0.2 nm², to match the calculated one, to ignore its neighbours and to trap each molecule that strikes it while it's empty. Desorption follows from that by detailed balance. “At once” marks a constant over kT/h, about 10¹³ s⁻¹, where this theory fails and no spread is given. A reaction's rate is how fast an unreacted site is converted for good, if that were its only reaction. A product can fall back until its by-product leaves, or until a further step uses it up, which is assumed to take a second. Only the time that a site spends unreacted is counted, unless a reaction's note says otherwise, so a rate can exceed that step's. A layer's group that leaves as a molecule counts as lost only once it's in the gas. An H atom that splits off an arriving molecule on a metal is assumed not to return. The rate includes the wait for a molecule, so it can't exceed the collisions, and methods that all reach that limit may still differ on the barrier. Tunnelling, other conformers and a weakly bound molecule's free gliding are left out, so the spread isn't the whole error. These are single steps on an ideal face, and not rates of growth.", "celsius": [150, 250, 350], "pressures_Pa": {"precursor": 10, "inhibitor": 100, "co-reactant": 100}}, "surfaces": {"Ru(0001)": {"is": "bare Ru(0001)", "work_function_eV": {"r²SCAN+rVV10": 5.15}}, "AlN": {"is": "AlN(0001), with NH₂ on three in four of the top Al atoms and NH₃ on the rest", "note": "The slab is undoped, so the field of the crystal's spontaneous polarisation isn't screened by carriers. Its lowest empty level lies at its back, which narrows its gap and can take an adsorbate's electron.", "slab's_band_edges_from_the_vacuum_eV": {"r²SCAN+rVV10": {"highest_filled": -5.23, "lowest_empty": -2.34}, "HSE06-D3(BJ)": {"highest_filled": -5.87, "lowest_empty": -2.4}}}}, "precursor_on_the_clean_surfaces": {"Ru(0001)": {"cell": "1.01 nm², 64 atoms before the gas, 3×3 k-points and 540 eV", "doubts": ["Some of these results are doubtful; see the notes after them."], "whole_molecule": {"held_by": "10 bonds between its C and the face's Ru, 3 bonds between its Ru and the face's Ru and 1 bond between its O and the face's Ru", "shortest_distances_Å": {"its C to the face's Ru": 2.0, "its Ru to the face's Ru": 2.66, "its O to the face's Ru": 2.19}, "its_most_stretched_bond": "Ru–C, by 61%", "bader_charge_of_the_bound_molecule_e": -1.39, "binding_energy_eV": {"r²SCAN+rVV10": -4.17, "rev-vdW-DF2": -3.54, "optB88-vdW": -3.2, "spread": "0.97 eV (23%)"}, "vibrations": "calculated", "desorption": {"log10_prefactor_per_second_at_250_C": 18.9, "log10_rate_constant_per_second": {"r²SCAN+rVV10": [-32.3, -22.5, -15.8], "rev-vdW-DF2": [-24.7, -16.3, -10.7], "optB88-vdW": [-20.7, -13.1, -8.0], "spread": [11.6, 9.4, 7.8]}}}, "fastest_reaction_by_r²SCAN+rVV10_at_250_C": {"equation": "Ru(tmm)(CO)₃ → C₇H₅O₃Ru* + H*, by C–H scission", "doubts": ["Its top is the highest structure on the lowest way through all that DFT's search calculated, and may be no true saddle.", "Some of these results are doubtful; see the notes after them."], "sort": "scission of one of its C–H bonds", "lengths_at_its_top_Å": {"C–H, parting": 1.57}, "bader_charge_of_the_gas's_atoms_at_its_end_e": -1.74, "reaction_energy_eV": {"r²SCAN+rVV10": -4.55, "rev-vdW-DF2": -3.88, "optB88-vdW": -3.49, "spread": "1.06 eV (23%)"}, "vibrations": "calculated", "log10_prefactor_per_second_at_250_C": 13.1, "notes_on_the_results": {"doubts": ["An approximate top stands in for its transition state, so its rate is rough."]}}, "other_reactions": [{"equation": "Ru(tmm)(CO)₃ → Ru(tmm)(CO)₂* + CO*", "doubts": ["Some of these results are doubtful; see the notes after them."], "r²SCAN+rVV10": {"reaction_energy_eV": -4.26}, "notes_on_the_results": {"doubts": ["At 250 °C its product mostly falls back.", "Its top has no imaginary vibration among the atoms that were moved, so it's very flat, or needs more of the face to move.", "Its reaction energy is that of a lower form of the product, to which no way was calculated."]}}], "notes_on_the_results": {"doubts": ["The bound molecule has a bond far longer than in the gas (Ru–C, by 61%), so it's only loosely called whole. Its binding, and the barriers that count from it, are those of a molecule that has already opened or partly come apart."]}}, "AlN": {"cell": "1.00 nm², 144 atoms before the gas, 1×1 k-points and 540 eV", "whole_molecule": {"held_by": "no bond or hydrogen bond, going by distances", "shortest_distances_Å": {"its O to the face's H": 2.48}, "bader_charge_of_the_bound_molecule_e": -0.02, "binding_energy_eV": {"r²SCAN+rVV10": -0.53, "rev-vdW-DF2": -0.44, "optB88-vdW": -0.63, "HSE06-D3(BJ)": -0.54, "ωB97M-V": -0.55, "spread": "0.19 eV (36%)"}, "vibrations": "calculated", "desorption": {"log10_prefactor_per_second_at_250_C": 16.9, "log10_rate_constant_per_second": {"r²SCAN+rVV10": [11.9, 12.9, "at once"], "rev-vdW-DF2": ["at once", "at once", "at once"], "optB88-vdW": [10.7, 11.9, 12.7], "HSE06-D3(BJ)": [11.8, 12.8, "at once"], "ωB97M-V": [11.6, 12.7, "at once"]}}}, "fastest_reaction_by_r²SCAN+rVV10_at_250_C": {"equation": "Ru(tmm)(CO)₃ → Ru(tmm)(CO)₂* + CO", "doubts": ["Some of these results are doubtful; see the notes after them."], "sort": "loss of its CO to the gas", "lengths_at_its_top_Å": {"Ru–C, parting": 2.12, "Ru–N, forming": 3.34}, "reaction_energy_with_the_by_product_in_the_gas_eV": {"r²SCAN+rVV10": 0.76, "rev-vdW-DF2": 0.86, "optB88-vdW": 0.62, "HSE06-D3(BJ)": 0.68, "ωB97M-V": 0.45, "spread": "0.41 eV (54%)"}, "desorption_barrier_of_the_by_product_eV": {"r²SCAN+rVV10": 0.17, "rev-vdW-DF2": 0.16, "optB88-vdW": 0.23, "HSE06-D3(BJ)": 0.19, "ωB97M-V": 0.18, "spread": "0.07 eV (41%)"}, "vibrations": "calculated", "log10_prefactor_per_second_at_250_C": 13.2, "notes_on_the_results": {"doubts": ["Its saddle is very loose, or another motion's."]}}, "other_reactions": [{"equation": "N–H* + Ru(tmm)(CO)₃ → N–Ru(CO)₃(tmm·H)*", "doubts": ["Some of these results are doubtful; see the notes after them."], "r²SCAN+rVV10": {"reaction_energy_eV": 0.75}, "notes_on_the_results": {"doubts": ["At 250 °C its product mostly falls back.", "Another proposed path, which might be lower, came to nothing in DFT.", "A path with a saddle 0.27 eV lower was passed over, for its poorer product or its other stages.", "Its reaction energy is that of a lower form of the product, to which no way was calculated."]}}]}}, "inhibitor_on_the_clean_surfaces": {"Ru(0001)": {"cell": "1.01 nm², 64 atoms before the gas, 3×3 k-points and 540 eV", "whole_molecule": {"held_by": "1 bond between its O and the face's Ru", "shortest_distances_Å": {"its O to the face's Ru": 2.25}, "bader_charge_of_the_bound_molecule_e": 0.02, "binding_energy_eV": {"r²SCAN+rVV10": -1.01, "rev-vdW-DF2": -0.82, "optB88-vdW": -0.85, "spread": "0.19 eV (19%)"}, "vibrations": "calculated", "desorption": {"log10_prefactor_per_second_at_250_C": 16.4, "log10_rate_constant_per_second": {"r²SCAN+rVV10": [5.4, 7.5, 8.9], "rev-vdW-DF2": [7.6, 9.3, 10.5], "optB88-vdW": [7.2, 9.0, 10.2], "spread": [2.2, 1.8, 1.6]}}}, "fastest_reaction_by_r²SCAN+rVV10_at_250_C": {"equation": "EtOH → C₂H₅O* + H*, by C–H scission", "doubts": ["Some of these results are doubtful; see the notes after them."], "sort": "scission of one of its C–H bonds", "lengths_at_its_top_Å": {"C–H, parting": 1.52}, "bader_charge_of_the_gas's_atoms_at_its_end_e": -0.55, "reaction_energy_eV": {"r²SCAN+rVV10": -1.32, "rev-vdW-DF2": -1.01, "optB88-vdW": -0.89, "spread": "0.43 eV (33%)"}, "vibrations": "calculated", "log10_prefactor_per_second_at_250_C": 12.0, "notes_on_the_results": {"doubts": ["By r²SCAN+rVV10 at 250 °C its H could return within a second, so its rate holds only if that H is carried off."]}}, "other_reactions": [{"equation": "EtOH → OEt* + H*, by O–H scission", "r²SCAN+rVV10": {"reaction_energy_eV": -1.74}}]}, "AlN": {"cell": "1.00 nm², 144 atoms before the gas, 1×1 k-points and 540 eV", "whole_molecule": {"held_by": "1 hydrogen bond between its H and the face's N", "shortest_distances_Å": {"its H to the face's N": 1.91}, "bader_charge_of_the_bound_molecule_e": -0.05, "binding_energy_eV": {"r²SCAN+rVV10": -0.48, "rev-vdW-DF2": -0.42, "optB88-vdW": -0.51, "HSE06-D3(BJ)": -0.45, "ωB97M-V": -0.46, "spread": "0.09 eV (19%)"}, "vibrations": "calculated", "desorption": {"log10_prefactor_per_second_at_250_C": 16.2, "log10_rate_constant_per_second": {"r²SCAN+rVV10": [11.7, 12.6, "at once"], "rev-vdW-DF2": [12.5, "at once", "at once"], "optB88-vdW": [11.4, 12.3, 12.9], "HSE06-D3(BJ)": [12.0, 12.8, "at once"], "ωB97M-V": [12.0, 12.8, "at once"], "spread": [1.1, null, null]}}}, "fastest_reaction_by_r²SCAN+rVV10_at_250_C": {"equation": "NH₂* + EtOH → OEt* + NH₃", "doubts": ["Some of these results are doubtful; see the notes after them."], "sort": "condensation of its O–H with the face's N–H group", "lengths_at_its_top_Å": {"O–H, parting": 2.09, "H–N, forming": 1.01, "Al–O, forming": 2.1}, "reaction_energy_with_the_by_product_in_the_gas_eV": {"r²SCAN+rVV10": -0.62, "rev-vdW-DF2": -0.56, "optB88-vdW": -0.64, "HSE06-D3(BJ)": -0.53, "ωB97M-V": -0.64, "spread": "0.11 eV (18%)"}, "vibrations": "calculated and estimated", "log10_prefactor_per_second_at_250_C": 12.9, "notes_on_the_results": {"doubts": ["Its top has no imaginary vibration among the atoms that were moved, so it's very flat, or needs more of the face to move."]}}}}, "inhibitor_layers": {"Ru(0001)": {"form": "a layer of C₂H₅O from EtOH, held by O–Ru bonds (EtOH → C₂H₅O* + ½ H₂)", "molecules_in_the_cell": 9, "molecules_per_nm2": 5.7, "height_Å": 4.6, "bonds_to_the_face": {"O–Ru": {"for_each_molecule": 2.6, "mean_Å": 2.17}}, "share_of_the_face_hidden_from_above": 0.93, "widest_opening_from_above_Å": 1.1, "widest_opening_with_one_missing_Å": 1.6, "energy_of_adding_the_first_eV": {"r²SCAN+rVV10": -1.15, "rev-vdW-DF2": -1.01, "optB88-vdW": -1.08, "spread": "0.14 eV (12%)"}, "loss_by_heat": {"equation": "C₂H₅O* → C₂H₄O + H*", "doubts": ["Some of these results are doubtful; see the notes after them."], "note": "In r²SCAN+rVV10 its top is crossed far faster than this, and the rate is set by the escape of what leaves.", "reaction_energy_with_the_by_product_adsorbed_eV": {"r²SCAN+rVV10": -0.02, "rev-vdW-DF2": -0.02, "optB88-vdW": 0.07, "spread": "0.09 eV"}, "reaction_energy_with_the_by_product_in_the_gas_eV": {"r²SCAN+rVV10": 1.34, "rev-vdW-DF2": 1.13, "optB88-vdW": 1.29, "spread": "0.21 eV (16%)"}, "vibrations": "calculated", "log10_rate_per_molecule_per_second": {"r²SCAN+rVV10": [3.2, 6.1, 8.0], "rev-vdW-DF2": [5.7, 8.0, 9.2], "optB88-vdW": [4.8, 7.2, 8.6], "spread": [2.5, 1.9, 1.2]}, "notes_on_the_results": {"doubts": ["The layer is crowded, in that its weakest molecule gains 0.6 eV less than a lone one in r²SCAN+rVV10. Any one molecule's loss can relieve that, so a fast loss may only thin the layer."]}}}, "AlN": {"no_layer": "No layer was built, since by r²SCAN+rVV10 the whole molecule leaves within a second even at 100 °C, and no reaction that was found would leave a lasting product within an hour at 1 kPa and up to 400 °C."}}, "precursor_on_a_full_layer": {"Ru(0001)": {"note": "These take the layer as given, though r²SCAN+rVV10 doesn't show it to stay at 150 or 250 or 350 °C.", "cell": "1.57 nm², with 172 atoms in the slab and its layer, 2×2 k-points and a cutoff of 540 eV", "doubts": ["Some of these results are doubtful; see the notes after them."], "whole_molecule": {"held_by": "no bond or hydrogen bond, going by distances", "shortest_distances_Å": {"its O to an inhibitor's H": 2.62}, "height_of_its_Ru_above_the_undisturbed_layer's_highest_heavy_atom_Å": 2.7, "bader_charge_of_the_bound_molecule_e": -0.02, "binding_energy_eV": {"r²SCAN+rVV10": -0.47, "rev-vdW-DF2": -0.37, "optB88-vdW": -0.57, "spread": "0.20 eV (43%)"}, "vibrations": "estimated", "desorption": {"log10_rate_constant_per_second": {"r²SCAN+rVV10": ["at once", "at once", "at once"], "rev-vdW-DF2": ["at once", "at once", "at once"], "optB88-vdW": [12.1, "at once", "at once"]}}}, "fastest_reaction_by_r²SCAN+rVV10_at_250_C": {"equation": "Ru(tmm)(CO)₃ → C₇H₅O₃Ru* + H*, by C–H scission", "doubts": ["Some of these results are doubtful; see the notes after them."], "sort": "scission of one of its C–H bonds", "lengths_at_its_top_Å": {"C–H, parting": 1.68}, "reaction_energy_eV": {"r²SCAN+rVV10": 0.02, "rev-vdW-DF2": 0.45, "optB88-vdW": 0.33, "spread": "0.43 eV"}, "vibrations": "estimated", "log10_prefactor_per_second_at_250_C": 11.9, "notes_on_the_results": {"doubts": ["By r²SCAN+rVV10 at 250 °C its H could return within a second, so its rate holds only if that H is carried off.", "Its saddle wasn't followed down to the reactants and the products.", "The search moved inhibitors by up to 2.1 Å across the face, and the energies include that. No barrier to those moves was calculated, so the layer may block more than this shows."]}}, "notes_on_the_results": {"doubts": ["The whole precursor also has a lower state between the inhibitors. The rates don't wait in it, and so may be too high where it's cool."]}}}, "precursor_on_a_layer_with_one_molecule_missing": {"Ru(0001)": {"note": "These take the layer as given, though r²SCAN+rVV10 doesn't show it to stay at 150 or 250 or 350 °C.", "cell": "1.57 nm², with 164 atoms in the slab and its layer, 2×2 k-points and a cutoff of 540 eV", "whole_molecule": {"held_by": "no bond or hydrogen bond, going by distances", "shortest_distances_Å": {"its O to an inhibitor's H": 2.68}, "height_of_its_Ru_above_the_undisturbed_layer's_highest_heavy_atom_Å": 3.0, "bader_charge_of_the_bound_molecule_e": -0.01, "binding_energy_eV": {"r²SCAN+rVV10": -0.42, "rev-vdW-DF2": -0.33, "optB88-vdW": -0.53, "spread": "0.20 eV (48%)"}, "vibrations": "estimated", "desorption": {"log10_rate_constant_per_second": {"r²SCAN+rVV10": ["at once", "at once", "at once"], "rev-vdW-DF2": ["at once", "at once", "at once"], "optB88-vdW": [12.6, "at once", "at once"]}}}, "other_reactions": [{"equation": "Ru(tmm)(CO)₃ → C₇H₅O₃Ru* + H*, by C–H scission", "doubts": ["Its product was made from a whole precursor that had reached the metal, by moving one H atom, and no path to that form was searched.", "Some of these results are doubtful; see the notes after them."], "notes_on_the_results": {"doubts": ["The search moved inhibitors by up to 1.6 Å across the face, and the energies include that. No barrier to those moves was calculated, so the layer may block more than this shows."]}}], "notes_on_the_results": {"doubts": ["The whole precursor binds more strongly once it has entered between the inhibitors, which is listed as a reaction."]}}}, "comparison": {"about": "These are calculated steps on ideal slabs, and no forecast of whether or where a film grows, even where the methods agree. A rule that we built on such steps called 22 of 50 published cases of selective deposition rightly (44%), where always saying “no selectivity” gets 25. What follows comes from the same states as the rates above. The precursor's uptake is how often an empty site gains it for at least a second. Where the bound molecule stays that long, every collision is assumed to count, less any that a calculated saddle before that state turns back. Otherwise it's the collisions times the chance of its likeliest reaction that leaves its central atom there. It has a range where a product can fall back or carry that atom off, or where the whole molecule, if it ignored its neighbours, would fill most sites but leaves within a second, as the further step that uses that state up takes a second or no time. Where r²SCAN+rVV10 has a by-product leave within that second, its calculated exit is the further step, and gives no range. By our own criterion the inhibitor stays where a lone molecule takes the layer's form within 100 s at 100 Pa, and then can't return to the gas within a second. A form that loses an H to a metal, or an acidic one to a bare metallic nitride's N or a metal's adsorbed O (whose hop to the metal is assumed), stays instead unless it's over 0.2 eV uphill in free energy, with that H adsorbed or gone as H₂ at 0.1 Pa, and always where we lack the H's energy. The layer is then taken to be complete, unless heat removes one of its molecules, or takes one over the top of a scission on a metal (other than a β hydrogen's), within a second, which may only thin it, and the precursor then has no rate. Nor has it where a form that wouldn't last crosses such a top, or loses one of two fragments other than H, sooner than it returns to the gas. Otherwise, where no form stays the surface is taken to be clean, though a few molecules may still break there, and where only another form does, whose layer wasn't calculated, the precursor has no rate. A layer is full by our own cut-off on what a further molecule gains, and a missing molecule's site is as it was before the inhibitor came. Further bonds, cross-links and reactions of a molecule's leftover ligands are left out, and only a few sorts of loss were searched. A form that has given off a by-product is assumed not to return, though on a hydroxylated oxide it might, by taking a neighbouring OH's proton.", "the_inhibitor's_fate": {"Ru(0001)": {"r²SCAN+rVV10": ["thins or decomposes", "thins or decomposes", "thins or decomposes"], "rev-vdW-DF2": ["thins or decomposes", "thins or decomposes", "thins or decomposes"], "optB88-vdW": ["thins or decomposes", "thins or decomposes", "thins or decomposes"]}, "AlN": {"r²SCAN+rVV10": ["reacts too slowly to stay", "reacts too slowly to stay", "reacts too slowly to stay"], "rev-vdW-DF2": ["reacts too slowly to stay", "reacts too slowly to stay", "reacts too slowly to stay"], "optB88-vdW": ["reacts too slowly to stay", "reacts too slowly to stay", "reacts too slowly to stay"], "HSE06-D3(BJ)": ["reacts too slowly to stay", "reacts too slowly to stay", "reacts too slowly to stay"], "ωB97M-V": ["reacts too slowly to stay", "reacts too slowly to stay", "reacts too slowly to stay"]}}, "log10_of_the_precursor's_uptake_on_Ru(0001)_over_that_on_AlN": {"without the inhibitor": {"r²SCAN+rVV10": [19.8, 16.8, 14.6], "rev-vdW-DF2": [20.4, 17.3, 15.1], "optB88-vdW": [16.9, 14.4, 12.6], "spread": [3.5, 2.9, 2.5]}}, "at_250_C": {"the inhibitor": "By r²SCAN+rVV10, on Ru(0001) the inhibitor thins or decomposes, and on AlN it reacts too slowly to stay. On Ru(0001) the layer's form lasts only if the H that it loses is carried off. On Ru(0001) heat removes a better-held molecule of the layer in about 10^-6 s (C₂H₅O* → C₂H₄O + H*, +1.3 eV). What that leaves can differ from the calculated gap.", "without the inhibitor": "By r²SCAN+rVV10, on Ru(0001) the precursor binds by 4.2 eV and stays, and is assumed to be taken up at every collision, which is an upper limit, as any barrier on its way in is left out. On Ru(0001) its bound state already has a bond far longer than in the gas, and so is partly reacted. On AlN the precursor is taken up by reacting (Ru(tmm)(CO)₃ → Ru(tmm)(CO)₂* + CO), at under 10^-10 s⁻¹. On AlN that reaction may have an easier way than the one that is given, so the rate may be too low. Its calculated uptake is at least tenfold faster on Ru(0001) by all 3 methods."}}, "run_times": {"about": "Measured hours of all the calculations that this pair draws on, most of which other records share. A card is a GPU.", "programs": ["dft", "dft", "PET-MAD-S 1.6.0", "dft-python", "simple-dftd3 1.7"], "r²SCAN+rVV10": {"core_hours": 1856.36, "card_hours": 0.75}, "rev-vdW-DF2": {"core_hours": 282.18}, "optB88-vdW": {"core_hours": 278.83}, "HSE06-D3(BJ)": {"core_hours": 0.83, "card_hours": 0.12}, "ωB97M-V": {"core_hours": 3.81, "card_hours": 0.19}, "searches, and other runs": {"core_hours": 736.75, "card_hours": 0.38}}}